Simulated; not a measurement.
{"formula": "CrPSeS3", "space_group": "C2/m", "property": "dielectric response", "method": {"name": "r²SCAN+rVV10 finite displacements for the vibrations and the Born charges, by forces and Berry phases, and PBEsol+U (U = 2.8 eV on Cr) perturbation theory for the electronic permittivity, at 0 K, in its magnetic order", "program": "dft", "known_error": "In our tests on magnetic insulators, nearly all with a U, PBEsol's electronic permittivity on its own structures was typically 17% above the measured one (17 crystals, whose mean errors ran from 5 to 40%), and in CrN, where it stood in as it does here, both permittivities were about 35% above those of one measured film, but no tested crystal was made of layers or chains."}, "notes": ["The indices and the reflectance, at normal incidence, hold well below the gap and above the vibrations, and the polarisability is by Clausius and Mossotti's relation. A single permittivity is a mean over directions, and the single index and the reflectance follow from the mean electronic permittivity. The principal indices are listed lowest first, and the birefringence is their spread.", "Tensors have x along a and y in the plane of a and b, and a Born tensor is that of the atom at its site's listed position, with a row for each direction of the field. An element's sites are numbered in the structure's order.", "The listed frequencies are harmonic, at Γ and transverse, with each degenerate set given once. Stability away from Γ wasn't calculated.", "The remaining notes are on the crystal's structure and ground state.", "Without a U, the gap in r²SCAN+rVV10 of a compound with moments on an open d shell can be several times too narrow.", "r²SCAN+rVV10 can choose the wrong magnetic order, or give one to a crystal that really has none."], "caution": "Some of these results are doubtful; see the notes after them.", "values": {"static_permittivity": 9.58, "electronic_permittivity": 7.86, "ionic_permittivity": 1.72, "refractive_index": 2.8, "principal_refractive_indices": [2.249, 2.971, 3.115], "birefringence": 0.866, "reflectance_below_the_gap": 0.225, "electronic_polarisability_Å3_per_formula_unit": 21.3, "static_permittivity_tensor": [[12.9, 0, -0.44], [0, 10.6, 0], [-0.44, 0, 5.23]], "electronic_permittivity_tensor": [[9.7, 0, -0.18], [0, 8.83, 0], [-0.18, 0, 5.07]], "born_charges_e": [{"site": "Cr", "mean": 1.87, "tensor": [[1.98, 0, -0.11], [0, 2.79, 0], [-0.38, 0, 0.83]]}, {"site": "P", "mean": 2.75, "tensor": [[4.62, 0, -0.7], [0, 2.86, 0], [-0.08, 0, 0.76]]}, {"site": "Se", "mean": -1.19, "tensor": [[-2.36, 0, -0.34], [0, -1.13, 0], [-0.21, 0, -0.09]]}, {"site": "S1", "mean": -1.02, "tensor": [[-1.15, 0, 0.23], [0, -1.57, 0], [0.29, 0, -0.34]]}, {"site": "S2", "mean": -1.2, "tensor": [[-1.55, 0.56, 0.46], [0.6, -1.47, 0.17], [0.19, 0.15, -0.59]]}], "infrared_active_frequencies_cm-1": [115, 150, 176, 199, 199, 206, 222, 267, 293, 297, 342, 346, 480, 544, 599], "permittivity_that_each_adds": [0.01, 0.04, 0.11, 0.01, 0.0, 0.1, 0.0, 0.03, 0.21, 0.29, 0.23, 0.26, 0.26, 0.02, 0.15], "other_optical_frequencies_cm-1": [78, 105, 106, 125, 147, 147, 180, 203, 227, 240, 280, 285, 289, 332, 351, 485, 538, 592], "highest_polar_longitudinal_frequency_cm-1": 615}, "structure": {"cell": {"a": 11.202, "b": 7.388, "c": 6.185, "beta": 90.9}, "sites": [["Cr", "4g", 0, 0.24, 0], ["P", "4i", 0.1979, 0, 0.837], ["Se", "4i", 0.3978, 0, 0.7947], ["S", "4i", 0.1262, 0, 0.1467], ["S", "8j", 0.1347, 0.2312, 0.7042]], "relaxed_in": "r²SCAN+rVV10", "starting_structure": "a calculated one from the Open Quantum Materials Database"}, "ground_state": {"method": "r²SCAN+rVV10", "program": "dft", "energy_above_hull_meV_per_atom": 0, "magnetic_order": "antiferromagnetic"}, "notes_on_the_results": {"notes": ["Those differ slightly, which adds to the error of any difference between the runs, and can by itself fail a check.", "Perturbation theory here doesn't take r²SCAN with spin, so the electronic permittivity is PBEsol+U's, on the same structure. HSE06 gave no electronic permittivity. The response to a field didn't converge with the k-points of our usual mesh, and no finer one was run. So PBEsol stood in for HSE06, with a U of 2.8 eV on Cr. In our tests PBEsol+U's value was 8 to 34% above HSE06's in seven magnets, and 81% in one with a narrow gap, so it doesn't compare well with another crystal's in HSE06.", "Light that passes straight through the layers has indices of 2.971 and 3.113, which differ by 0.142.", "For a field straight across the layers the static permittivity is 5.23. Of the 1.72 that the ions add to the mean permittivity, 0.29 comes from the vibration at 297 cm⁻¹ (kinetic energy 77% S and 20% Cr), 0.26 from that at 480 cm⁻¹ (51% S and 46% P) and 0.26 from that at 346 cm⁻¹ (46% S and 42% P). The lowest vibration that adds 0.1 or more is at 176 cm⁻¹ (63% S and 27% Cr), and adds 0.11. The polar vibrations' mean frequency, weighted by what each adds and taken over inverse squares, is 304 cm⁻¹. That leaves out those under 176 cm⁻¹, which together add only 0.05.", "The lowest optical vibration's kinetic energy is 74% S, 13% Se and 13% Cr, and the highest one's 60% P and 39% S.", "With so narrow a gap the electronic permittivity can be far off.", "The structure's symmetry forbids piezoelectricity.", "For comparison, the crystal was relaxed again and calculated wholly in PBEsol, with a U of 2.8 eV on Cr, without dispersion forces. Its volume there is 1.8% larger. Its gap on the k-mesh is then 1.28 eV. That gives a mean electronic permittivity of 7.67 and a static one of 9.24, with the lowest vibration at 67 cm⁻¹. That relaxation, and any run in PBEsol with phonons or Berry phases, count in this record's times, but not in its values.", "A separate calculation in HSE06, on the structure that is given, and free to go on to a finer k-mesh, gave a mean electronic permittivity of 6.36."]}, "run_times": {"this_property": ["r²SCAN+rVV10 finite-difference Γ-point phonons with their ground state (24 atoms, 36 k-points, spin-polarised): 6.6 min on 16 vCPUs (AMD EPYC).", "r²SCAN+rVV10 single point with Berry-phase polarisation, 22 runs (24 atoms, 60 k-points, spin-polarised): 14 to 51 s each on 16 vCPUs, summing to 13 min.", "HSE06 single point (24 atoms, 12 k-points, spin-polarised): 31 s on 16 vCPUs (AMD EPYC).", "HSE06 DFPT permittivity and Born charges with their ground state (24 atoms, 12 k-points, spin-polarised): 44 min on 32 vCPUs (AMD EPYC).", "PBEsol+U single point (24 atoms, 16 k-points, spin-polarised): 17 s on 4 vCPUs (AMD EPYC).", "PBEsol+U single point (24 atoms, 72 k-points, spin-polarised): 15 s on 16 vCPUs (Intel Xeon).", "PBEsol+U single point with band energies, 5 runs (24 atoms, 72 k-points, spin-polarised): from 19 s (bands at 53 k-points) to 44 s (bands at 75 k-points) on 16 vCPUs, summing to 2.4 min.", "PBEsol+U DFPT permittivity and Born charges with their ground state (24 atoms, 12 k-points, spin-polarised): 3.4 min on 16 vCPUs (AMD EPYC).", "PBEsol+U DFPT permittivity and Born charges with their ground state (24 atoms, 48 k-points, further k-points of its own for the field's response, spin-polarised): 1.8 min on 16 vCPUs (AMD EPYC).", "PBEsol+U relaxation, 2 runs (24 atoms, spin-polarised): 16 s (16 k-points, 8 steps) and 19 s (72 k-points, 2 steps) on 16 vCPUs (AMD EPYC).", "PBEsol+U DFPT Γ-point phonons, permittivity and Born charges with their ground state (24 atoms, 48 k-points, further k-points of its own for the field's response, spin-polarised): 4.1 min on 16 vCPUs (AMD EPYC).", "Together these used 32 vCPU-hours."]}}